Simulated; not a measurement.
{"formula": "Sr(NO3)2", "space_group": "Pa-3", "property": "doping limits", "method": {"name": "r²SCAN supercells of the charged native defects, at one k-point, corrected for their size, and set against HSE06's band edges", "program": "VASP 6.6.1, with our DFT code for the band edges and the permittivity, and pydefect 0.10.1 for the correction", "known_error": "Where two crystals' limits differed by 0.75 eV or more, the one with the lower value had reached the higher measured carrier density in 26 of 26 p-type pairs, mostly against three oxides, and 36 of 47 n-type ones, and in wide gaps the limits can be too hopeful by 0.7 eV or more."}, "notes": ["A limit is the Fermi level at which the first of these native defects costs nothing, and says nothing of whether a dopant dissolves or is shallow.", "The remaining notes are on the crystal's structure and ground state.", "The gap in r²SCAN is typically 20 to 30% too narrow, by our tests."], "caution": "Some of these results are doubtful; see the notes after them.", "values": {"host_band_gap_eV": 5.88, "p_type_limit_above_valence_band_eV": 2.57, "n_type_limit_below_conduction_band_eV": 0.39, "growth_for_these_limits": "the one that needs the least gas", "are_only_lower_bounds": true}, "structure": {"cell": {"a": 7.767}, "sites": [["Sr", "4a", 0, 0, 0], ["N", "8c", 0.3412, 0.3412, 0.3412], ["O", "24d", 0.0273, 0.7296, 0.7806]], "relaxed_in": "r²SCAN", "starting_structure": "a measured one from the Crystallography Open Database"}, "ground_state": {"method": "r²SCAN", "program": "our DFT code", "energy_above_hull_meV_per_atom": 0, "magnetic_order": "none"}, "notes_on_the_results": {"notes": ["The limits are from vacancies of Sr, N and O; the vacancy of a whole NO₃ ion; interstitial Sr, N and O; the antisites O on Sr, O on N, Sr on O and N on O. Net charges are in brackets, with any spin. With its electrons paired, each is taken at its usual charges, or, if it has none, at growing charges of both signs, up to one that is too great for it, and beyond 4 only as far as its ions' full charges lead. Unpaired electrons are tried where one of those states has a level for them. A listed state needn't be the defect's stable one anywhere in the gap, and at a high charge may include carriers that the host traps beside it. No molecular ion was calculated as an interstitial. The supercell has 72 atoms, and its images lie 11.0 Å apart. There, at one mean-value k-point, away from Γ, VASP relaxed 70 defect structures with PBEsol, and then, with r²SCAN, each defect's best at each charge that it held. A relaxation stops, often at its first step in the second functional, once it is predicted to gain under 4 meV more in the first or 8 meV in the second, and that gain is counted. One that runs out of steps may have up to 50 meV left. The size correction (after Kumagai and Oba) uses a static permittivity of 5.6.", "Aligned by the mean electrostatic potential, HSE06's valence-band top lies 0.93 eV below r²SCAN's, and its conduction-band bottom 0.58 eV above r²SCAN's, whose gap is 4.36 eV with the supercell's settings. The chemical potentials are bounded by the crystal's competing phases, calculated in our DFT code with r²SCAN at 0 K, and by N₂ and O₂ at 1000 K and 1 bar, with free energies from CODATA and the NIST-JANAF tables. Any lower form of its own formula is ignored.", "p-type limit: 2.57 eV, counted from the valence-band top into the gap. With the Fermi level there, the NO₃ vacancy (+) costs nothing. This is with chemical potentials, counted from the elements at 0 K, of −5.45 eV for Sr, −1.03 eV for N and −0.51 eV for O, in equilibrium with N₂ gas at 1000 K and 1 bar and solid SrO from the Materials Project. By these energies the crystal can't form from N₂ and O₂ at 1000 K and 1 bar (−1.03 eV for N and −1.10 eV for O), so the growth that needs the least of those gases is taken, whether or not it is the best. For p-type doping it is usually the worst.", "In that growth, with the Fermi level at the valence-band top, the formation energies, in the order in which the donors would pin it, are −2.57 eV for the NO₃ vacancy (+), −3.90 eV for interstitial Sr (2+), −3.48 eV for Sr on O (2+), −0.95 eV for interstitial Sr (+, spin 1/2), −0.56 eV for the O vacancy (+, spin 1/2), −0.39 eV for Sr on O (+, spin 1/2), −0.52 eV for the O vacancy (2+), 0.47 eV for O on N (+, spin 1), 1.01 eV for interstitial N (2+, spin 1/2), 1.74 eV for O on N (3+), 1.69 eV for N on O (2+, spin 1/2), 3.46 eV for interstitial N (3+), 4.06 eV for N on O (3+), 2.39 eV for N on O (+), 2.45 eV for interstitial N (+) and 6.59 eV for O on Sr (+, spin 1/2). Where a defect costs more at a greater charge, by these energies it never takes that charge with the Fermi level in the gap. For Sr on O (4+) and Sr on O (3+) there is only a rough estimate from PBEsol, by which each would pin the Fermi level later. Around the NO₃ vacancy (+), its 3 nearest Sr (at first 3.17 Å away) move about 0.1 Å outwards, counted from where the ion's middle was.", "n-type limit: 0.39 eV, counted from the conduction-band bottom into the gap. With the Fermi level there, interstitial O (2−) costs nothing. This is in the same growth.", "In that growth, with the Fermi level at the conduction-band bottom, the formation energies, in the order in which the acceptors would pin it, are −0.79 eV for interstitial O (2−), −0.72 eV for the Sr vacancy (2−), 0.58 eV for O on N (3−), 0.54 eV for O on N (2−, spin 1/2), 0.78 eV for interstitial O (−, spin 1/2), 2.01 eV for O on Sr (2−), 1.30 eV for O on N (−), 1.67 eV for N on O (−), 2.51 eV for the Sr vacancy (−, spin 1/2) and 3.24 eV for O on Sr (−, spin 1/2). Where a defect costs more at a greater charge, by these energies it never takes that charge with the Fermi level in the gap. For the N vacancy (5−) there is only a rough estimate from PBEsol, by which it would pin the Fermi level later. Interstitial O (2−) has 1 N at 1.30 Å.", "HSE06 often falls short in a gap this wide. DD-RSH-CAM, a hybrid whose exact exchange follows the crystal's screening in r²SCAN, puts the band edges 9.3 eV apart, by our DFT code and without spin–orbit coupling. In oxides that is often 0.5 eV or more too wide. With its edges in place of HSE06's, the same defects would give a p-type limit of 4.74 eV and an n-type limit of 1.60 eV. That can't be trusted across so large a difference, but the limits from HSE06 are probably too hopeful.", "Interstitial N (5+), interstitial N (4+), O on Sr (2+), O on N (2+), N on O (5+) and N on O (4+) are left out, since each doesn't hold that charge here, and takes electrons from the valence band or from distant atoms. The N vacancy (6−), O on Sr (4−), O on Sr (3−), O on N (5−), O on N (4−), Sr on O (2−), N on O (3−) and N on O (2−) are left out, since each doesn't hold that charge here, and gives electrons to the conduction band or to distant atoms. The N vacancy (4−) is left out, since it gave no energy, so a limit may in truth lie deeper in the gap. Whether a defect holds a charge was tested only in PBEsol or r²SCAN, so a state that is left out might be held with the Fermi level between r²SCAN's band edge and HSE06's. The n-type limit lies beyond r²SCAN's own band edge, so such a state could pin the Fermi level sooner. One of the runs for O on Sr (4−) gave no usable energy, so a cheaper form may have been missed. A hole or an electron in a wide orbital that is made of a band's own states is taken to move with that band's edge from r²SCAN to HSE06. The formation energies above include that change, which is 1.87 eV for interstitial N (3+) and 1.87 eV for N on O (3+).", "A self-trapped electron in the perfect crystal, which isn't counted here, costs nothing with the Fermi level 1.58 eV below the conduction-band bottom, so by this method it pins the Fermi level there first."]}, "run_times": {"this_property": ["Our DFT code, r²SCAN single point (36 atoms, 3×3×3 k-mesh): 7 s on 4 vCPUs (Intel Xeon 6975P-C).", "Our DFT code, HSE06 single point (36 atoms, 3×3×3 k-mesh): 44 s on 16 vCPUs (AMD EPYC).", "Our DFT code, HSE06 single point with band energies (36 atoms, 3×3×3 k-mesh, bands at 1 k-point): 76 s on 16 vCPUs (AMD EPYC).", "Our DFT code, r²SCAN single point with band energies (36 atoms, 54 k-points, bands at 4 k-points): 16 s on 4 vCPUs (AMD EPYC).", "Our DFT code, r²SCAN DFPT Γ-point phonons, permittivity and Born charges with their ground state (36 atoms, 3×3×3 k-mesh, further k-points of its own for the field's response): 47 s on 16 vCPUs (AMD EPYC).", "pydefect, finite-size charge corrections, 97 runs: 2 to 5 s each on 4 vCPUs, summing to 4.1 min.", "Our DFT code, r²SCAN DFPT permittivity and Born charges with their ground state (36 atoms, 3×3×3 k-mesh, further k-points of its own for the field's response): 16 s on 16 vCPUs (AMD EPYC).", "Our DFT code, RPA@r²SCAN dielectric matrix at one q-point with its ground state (36 atoms, 1 k-point, 1,955 empty bands, 150 eV screening cutoff): 55 s on 16 vCPUs (AMD EPYC).", "Our DFT code, DD-RSH-CAM single point (36 atoms, 3×3×3 k-mesh): 94 s on 16 vCPUs (AMD EPYC).", "Our DFT code, DD-RSH-CAM's screened stand-in single point with band energies (36 atoms, 3×3×3 k-mesh, bands at 1 k-point): 61 s on 16 vCPUs (AMD EPYC 9R45).", "Its runs, timed or not, include those on the perfect crystal, and any on an element, but not those behind its hull of competing phases."]}}